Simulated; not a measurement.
{"formula": "MgPtPuO6", "space_group": "P-31c", "property": "band gap", "method": {"name": "HSE06, without phonons or spin–orbit coupling", "program": "dft", "known_error": "We have no test on such magnets, and in our tests on four magnetic dioxides of actinides HSE06 missed the measured gap by 0.3 eV on average."}, "notes": ["HSE06's band edges were sought on its k-mesh, at points where the ground state's bands lie at or near their edges, and where its own levels pointed to a narrower gap. So a place that symmetry doesn't fix is usually taken from those bands, and is only rough.", "Spin–orbit coupling, which is left out, splits a partly filled f shell, and may change this gap markedly.", "Coordinates of k are in the reciprocal axes of the conventional cell.", "The remaining notes are on the crystal's structure and ground state.", "A partly filled 5f shell has several states in r²SCAN, and a calculation can end in one that is up to 0.1 eV per atom above the lowest, with another gap and another ranking of the magnetic orders.", "r²SCAN puts the filled 5f levels of plutonium too high and the empty ones too low, so the real gap may be much wider than r²SCAN's, as it was by 1.5 to 2 eV in our tests of three dioxides.", "r²SCAN can choose the wrong magnetic order, or give one to a crystal that really has none."], "caution": "The crystal's structure or ground state is in some doubt; see the notes after the results.", "structure": {"cell": {"a": 5.202, "c": 9.153}, "sites": [["Mg", "2b", 0, 0, 0], ["Pt", "2c", "1/3", "2/3", 0.25], ["Pu", "2d", "2/3", "1/3", 0.25], ["O", "12i", 0.011, 0.3443, 0.1293]], "relaxed_in": "r²SCAN", "starting_structure": "a calculated one from the Alexandria database"}, "values": {"band_gap_eV": 2.32, "gap_type": "indirect, but nearly direct", "valence_top_at": "near k = (0.16, −0.08, 0.41)", "conduction_bottom_at": "L", "least_direct_gap_eV": 2.35, "least_direct_gap_at": "near k = (0.16, −0.08, 0.41)", "band_gap_with_spin_orbit_eV": null}, "ground_state": {"method": "r²SCAN", "program": "dft", "energy_above_hull_meV_per_atom": 80, "band_gap_eV": 0.81, "band_gap_with_spin_orbit_eV": 0.61, "magnetic_order": "antiferromagnetic", "kind_of_order_is_decided_in_this_method": false}, "notes_on_the_results": {"notes": ["HSE06 with spin–orbit coupling isn't set up here for magnets. The change that the coupling makes in r²SCAN would leave a gap of 2.12 eV, but what it does to this partly filled shell there needn't hold in HSE06.", "The remaining notes are on the crystal's structure and ground state.", "The ground state's moments on plutonium are the spins alone, without the orbital moments that spin–orbit coupling brings. The real moments on plutonium, and their order, may be quite different, or they may vanish.", "A run with spin–orbit coupling can settle in several states, so it was started both afresh and from the saved density of a run without the coupling. The start from the density gives the values with the coupling, since it ended 82 meV per Pu atom below the fresh start, which had a gap of 0.18 eV. A further start, from very small moments on Pu, ended no lower. These starts can't rule out a still lower state. Each run that read the density was on the DFT code, and its time includes a repeat of the run that saved it.", "The magnetic order is undecided, since the states that were compared may fill their orbitals differently."]}, "run_times": {"this_property": ["HSE06 single point with band energies, 3 runs (18 atoms, 48 k-points, bands at 2 k-points, spin-polarised): 2.5 to 8.2 min each on 16 vCPUs (Intel Xeon), summing to 14 min.", "PBEsol+U single point, 6 runs (18 atoms, 18 k-points, spin-polarised): 24 s to 4.3 min each on 4 vCPUs (Intel Xeon), summing to 12 min.", "PBEsol+U search for the lowest filling of the orbitals (18 atoms, 18 k-points, spin-polarised, light settings): 3.2 min on 4 vCPUs (Intel Xeon).", "Together these used 4.7 vCPU-hours."]}}